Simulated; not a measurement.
{"formula": "Sc6RhCu5", "space_group": "Cmmm", "property": "Bader charges", "method": {"name": "r²SCAN, with Bader's analysis of the density", "program": "our DFT code", "known_error": "In our tests on over 100 crystals, our DFT code's and VASP's mean charges of an element differed by 0.01 e in the median, and by about 0.3 e at most, in perchlorates, where our DFT code's match a calculation with all the electrons."}, "notes": ["Sites are numbered by element in the order of the structure's list, and are given only where an element's atoms differ by 0.05 e or more.", "A Bader charge is not an oxidation state: in a salt it's usually smaller, and in an alloy it also counts how the atoms share the space.", "Our own script averages the atoms' charges, and gives any maximum of the density on a bond between two like atoms of a non-metal or metalloid to those atoms.", "Electrons between the atoms, as in an electride, count as an atom's unless the density has a maximum there."], "structure": {"cell": {"a": 4.58, "b": 13.767, "c": 6.433}, "sites": [["Sc", "4k", 0, 0, 0.2485], ["Sc", "8n", 0, 0.3342, 0.2498], ["Rh", "2b", 0.5, 0, 0], ["Cu", "2c", 0.5, 0, 0.5], ["Cu", "4i", 0, 0.166, 0], ["Cu", "4j", 0, 0.1644, 0.5]], "relaxed_in": "r²SCAN", "starting_structure": "a calculated one from the Alexandria database"}, "values": {"mean_charges_e": {"Sc": 1.51, "Rh": -2.02, "Cu": -1.41}, "charges_of_unlike_sites_e": {"Cu1": -1.35, "Cu2": -1.35, "Cu3": -1.49}, "mean_basin_volumes_Å3": {"Sc": 11.3, "Rh": 26.3, "Cu": 21.7}}, "ground_state": {"method": "r²SCAN", "program": "our DFT code", "energy_above_hull_meV_per_atom": 3, "magnetic_order": "none"}, "run_times": {"this_property": ["Our DFT code, r²SCAN single point with Bader charges (12 atoms, 432 k-points): 56 s on 4 vCPUs (AMD EPYC)."]}}